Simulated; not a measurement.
{"material": "amorphous As₂₂Se₇₈", "family": "infrared chalcogenide glasses", "design": {"base": "Se", "second": "As", "second_percent": 22, "third": null, "third_percent": 0, "fourth": null, "fourth_percent": 0}, "nominal_atomic_percent": {"As": 22.0, "Se": 78.0}, "method": "A learned potential (a NEP) cooled 6 melts of about 100 atoms (starting temperature 1200 K) at 0.7 K/ps, under 0.3 GPa, and another, PET-MAD, annealed them. r²SCAN+rVV10 then relaxed each glass's atoms and volume at 0 K. The melts were cooled under a load, which was chosen to bring six trial glasses near their measured densities. So fast a quench leaves more disorder than a real glass has, and the composition may really crystallise or unmix. VASP then calculated the cells in r²SCAN+rVV10 at one k-point, without spin. A cell counts as relaxed if no force is over 0.15 eV/Å. A learned potential proposes how the ions follow a strain or a field, and directions in which it slides are pinned. That can leave one cell's modulus a fifth too high. The moduli are Voigt's averages, an upper bound. Neighbours are counted within 0.4 Å of the sum of their covalent radii but not across four-membered rings, and their means are over the atoms. The mean bond length averages each kind of bond's median. The formation energy is from the elements' crystals and molecules, whose runs had their own cutoff and k-meshes, with no correction. The electrons' responses are plain r²SCAN's. The spectrum is of independent electrons on a finer mesh, with the empty bands raised by HSE06's shift. Tauc's line is fitted where α is 100,000 to 400,000 per cm. The index is at 1550 nm, from that spectrum alone. The index leaves out the defects' absorption, below the Tauc gap or under 0.25 eV in r²SCAN. A nearly gapless cell's index can be a fifth from the others'.", "check_against_measurements": {"summary": "Against measurements on chalcogenide films and glasses, this method's mean error, and its root-mean-square error in a change, were: density 3% low and 4% (32 cases, and 1 with no value); Young's modulus 14% low and 20% (32 cases); index 7% high and 11% (18 cases); dielectric constant κ 4% high and 24% (8 cases, and 2 with no value); Tauc gap 22% low and 29% (27 cases). Over amorphous materials of all sorts, they were 1% high and 2% for 50 bond lengths, and 1% high and 13% for 53 coordination numbers. Between like materials the Tauc gap did no better than predicting no change. There were too few cases to judge dielectric constant κ. No formation energy or thermal conductivity was compared.", "properties": {"density": {"bar": "met", "least_change_taken_as_resolved": "10%"}, "Young's modulus": {"bar": "missed, with an error in a change of 20%, against a bar of 13% and 44% for predicting no change", "least_change_taken_as_resolved": "22%"}, "refractive index": {"bar": "missed, with an error in a change of 11%, against a bar of 3.5% and 22% for predicting no change", "least_change_taken_as_resolved": "13%"}, "mean bond length": {"bar": "missed, with an error in a change of 2.7% among films, against a bar of 2% and 22% for predicting no change", "least_change_taken_as_resolved": "4%"}, "mean coordination number": {"bar": "missed, with an error in a change of 13% (15% among films), against a bar of 10% and 69% for predicting no change", "least_change_taken_as_resolved": "17%"}}, "failed": {"Tauc gap, between like materials": "an error in a change of 29%, against a bar of 9% and 24% for predicting no change"}}, "remarks": ["Tauc's line is fitted to the cells' mean r²SCAN spectrum of independent electrons, raised by that much, where α is 100,000 to 400,000 cm⁻¹."], "density_g_per_cm3": {"mean": 4.29, "standard_error": 0.029, "cells": 6}, "youngs_modulus_gpa": {"mean": 12.529, "standard_error": 0.32, "cells": 6}, "refractive_index": {"mean": 2.746, "standard_error": 0.03, "cells": 4}, "static_dielectric_constant": {"mean": 9.578, "standard_error": 0.491, "cells": 4}, "tauc_gap_ev": {"mean": 1.559, "standard_error": 0.074, "cells": 4}, "mean_coordination": {"mean": 2.217, "standard_error": 0.003, "cells": 6}, "mean_bond_length_angstrom": {"mean": 2.399, "standard_error": 0.001, "cells": 6}, "formation_energy_ev_per_atom": {"mean": 0.022, "standard_error": 0.003, "cells": 6}, "reuss_lower_bound_on_youngs_modulus_gpa": 10.819, "neighbours": {"As": {"Se": {"number": 2.985, "median_distance_angstrom": 2.426}}, "Se": {"As": {"number": 0.842, "median_distance_angstrom": 2.426}, "Se": {"number": 1.154, "median_distance_angstrom": 2.357}}}, "spectrum": {"note": "Near and below the gap it includes the defect states that so fast a quench leaves.", "photon_energy_ev": [0.6, 1.1, 1.6, 2.1, 2.6, 3.1, 3.6, 4.1, 4.6], "epsilon_2": [0.0, 0.0, 0.136, 1.968, 5.239, 7.595, 8.827, 9.079, 8.755]}, "notes_on_the_results": {"remarks": ["HSE06's highest filled and lowest empty levels at Γ, which may be a defect's, lie 1.56, 1.95, 1.48, 1.86 eV apart in the cells. It puts the six levels on each side of the gap 0.57 eV further apart, on average, than r²SCAN does.", "The cells' own indices are 2.817, 2.678, 2.769, 2.717, and those cells' mean density is 4.298 g/cm³."]}, "run_times": ["melt and quench on a learned NEP in LAMMPS, and an anneal on PET-MAD-S 1.6, 6 runs (100 atoms): 903 to 1,246 s each on 4 vCPUs (AMD EPYC).", "r²SCAN+rVV10 relaxation in VASP, 6 runs (100 atoms): 630 to 1,964 s each on 16 vCPUs (AMD EPYC, Intel Xeon).", "r²SCAN response to a field in VASP, 4 runs (100 atoms): 1,509 to 1,774 s each on 16 vCPUs (AMD EPYC).", "r²SCAN+rVV10 force constants in VASP, 4 runs (100 atoms): 351 to 627 s each on 16 vCPUs (AMD EPYC, Intel Xeon).", "r²SCAN+rVV10 elastic constants in VASP, 6 runs (100 atoms): 636 to 1,133 s each on 16 vCPUs (AMD EPYC).", "HSE06 levels in VASP, 4 runs (100 atoms): 142 to 315 s each on 16 vCPUs (AMD EPYC, Intel Xeon).", "r²SCAN optical spectrum in VASP, 4 runs (100 atoms): 361 to 543 s each on 16 vCPUs (AMD EPYC, Intel Xeon)."]}